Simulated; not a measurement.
{"formula": "ZrO2", "space_group": "P2_1/c", "property": "point defect", "of": {"defect": "interstitial Ta"}, "method": {"name": "HSE06 supercell at one k-point, with the atoms relaxed from where r²SCAN left them after a search in PBEsol, and corrected for its size, with r²SCAN's changes of energy in a larger supercell of 144 atoms", "program": "VASP 6.6.1, with our DFT code for the band gap and the permittivities, and pydefect 0.10.1 for the correction", "known_error": "Twelve levels of V to Ni in five semiconductors, none an oxide or halide, lay 0.2 eV too near the valence band on average and up to 0.75; those tests had no larger supercell, no relaxation in the hybrid and no 4d or 5d guest. This method failed a later check on impurities of many sorts, though it would have passed without the cases in Ge. It missed 11 of 52 measured levels, and we allowed at most a fifth. With each missed one put at a band edge, it was off by 17% of the gap on average, and a guess of mid-gap by 24%. That leaves out 54 more, which it hadn't settled or hadn't been run for. Of the 33 in hosts other than Ge it missed 2, and was off by 9%, against that guess's 24%."}, "notes": ["Charges from +5 to +1 were calculated, in a supercell of 72 atoms whose images lie 9.6 Å apart. There, at one mean-value k-point, away from Γ, VASP relaxed 32 defect structures with PBEsol, and then, with r²SCAN, the best at each charge that the defect held. A relaxation stops, often at its first step in the second functional, once it is predicted to gain under 4 meV more in the first or 8 meV in the second, and that gain is counted. One that runs out of steps may have up to 50 meV left. The size correction (after Kumagai and Oba) uses a static permittivity of 17 to 23 by axis.", "Each charge's spin was chosen at a k-point that splits degenerate levels, and in PBEsol unless another came close there, so a higher one may be the true one. Only its likeliest places were calculated, so a lower one may have been missed. Only the nearest neighbours are listed, so longer bonds may be left out.", "Spin–orbit coupling is left out, though it is strong in the 5d shell of Ta, so any level or spin that involves that shell is less sure.", "The remaining notes are on the crystal's structure and ground state.", "The gap in r²SCAN is typically 20 to 30% too narrow, by our tests."], "caution": "Some of these results are doubtful; see the notes after them.", "structure": {"cell": {"a": 5.154, "b": 5.225, "c": 5.332, "beta": 99.41}, "sites": [["Zr", "4e", 0.2239, 0.0422, 0.2903], ["O", "4e", 0.0503, 0.7427, 0.5222], ["O", "4e", 0.4313, 0.1674, 0.6551]], "relaxed_in": "r²SCAN", "starting_structure": "a measured one from the Crystallography Open Database"}, "values": {"host_band_gap_eV": 5.26, "stable_charges": [5, 4, 3, 2, 1, 0], "further_charges_may_be_stable": true, "transition_levels": [{"charges": "+5/+4", "above_valence_band_eV": 2.24, "below_conduction_band_eV": 3.02}, {"charges": "+4/+3", "above_valence_band_eV": 3.04, "below_conduction_band_eV": 2.21}, {"charges": "+3/+2", "above_valence_band_eV": 3.36, "below_conduction_band_eV": 1.89}, {"charges": "+2/+1", "above_valence_band_eV": 4.03, "below_conduction_band_eV": 1.22}, {"charges": "+1/0", "above_valence_band_eV": null, "below_conduction_band_eV": null}], "capture_of_a_carrier": {"charge_before": 5, "captures": "electron", "zero_phonon_line_eV": 3.02, "relaxation_energy_eV": 1.01, "mean_phonon_energy_meV": 73, "huang_rhys_factor": 13.8, "classical_barrier_to_nonradiative_capture_eV": 1.0, "emission_peak_if_radiative_eV": 2.01, "emission_width_at_300_K_eV": 0.68}}, "ground_state": {"method": "r²SCAN", "program": "our DFT code", "energy_above_hull_meV_per_atom": 0, "magnetic_order": "none"}, "notes_on_the_results": {"notes": ["VASP then relaxed the perfect cell and five of the defect's structures in HSE06, on the same lattice. The perfect cell's atoms moved by up to 0.01 Å, which gained 0.03 eV, and the defect's structures were given the same moves beforehand. The valence-band top is the perfect cell's highest level, moved by r²SCAN's step from its k-point to the true top. The gap of 5.26 eV is HSE06's by our DFT code on r²SCAN's structure, plus the 0.05 eV by which relaxing widened it at the cell's k-point.", "With r²SCAN, VASP also relaxed the states that are stable or nearly so in a larger supercell, of 144 atoms whose images lie 12.5 Å apart, and corrected them likewise. That changed their energies by −0.10 eV at +5, −0.09 eV at +4, −0.06 eV at +3, −0.05 eV at +2 and +0.01 eV at +1. HSE06 wasn't run in that cell, and its energies at those charges are given the same changes.", "As the Fermi level rises through the gap, the defect's charge goes from +5 to +4, then +3, then +2, then +1, then 0. (+5/+4) lies 2.24 eV above the valence-band top and 3.02 eV below the conduction-band bottom. (+4/+3) lies 3.04 eV above the valence-band top and 2.21 eV below the conduction-band bottom. (+3/+2) lies 3.36 eV above the valence-band top and 1.89 eV below the conduction-band bottom. (+2/+1) lies 4.03 eV above the valence-band top and 1.22 eV below the conduction-band bottom. (+1/0) isn't settled: at a charge of 0, its electron might trap itself in so polar a crystal, and no distortion that would trap it was calculated. It isn't known whether the defect can turn negative.", "Counting from the valence-band top, the study from r²SCAN's energies, in HSE06's gap of 5.21 eV on r²SCAN's structure, has (+5/+4) at 2.25 eV; (+4/+3) at 3.02 eV; (+3/+2) at 3.28 eV; (+2/+1) at 3.99 eV; (+1/0) not settled.", "At a charge of +3, it has 7 O at 2.03 to 2.34 Å. At a charge of +2, with one unpaired electron and 80% of the atoms' spin on one Ta and one Zr, it has 7 O at 2.07 to 2.36 Å. At a charge of +4, with one unpaired electron and 84% of the atoms' spin on one Ta and one Zr, it has 7 O at 1.95 to 2.34 Å. At a charge of +1, it has 7 O at 2.10 to 2.32 Å. At a charge of +5, it has 6 O at 1.89 to 2.23 Å.", "The defect's own relaxation in HSE06 gained 0.02 eV at +5, 0.03 eV at +4, 0.03 eV at +3, 0.02 eV at +2 and 0.02 eV at +1.", "At a charge of +5 the defect can capture an electron from the conduction-band bottom, which frees 3.02 eV. The atoms then move, by 1.9 amu^½ Å in mass-weighted distance, and give 1.01 eV to phonons, so the emission peaks at 2.01 eV. Of that relaxation, 0.33 eV is the correction for the cell's size, mostly for the ions' polarisation beyond it. The motion and its forces are only those within the cell. By the forces that set off that motion, the phonons' mean energy is 73 meV, and so the Huang–Rhys factor is 14. That makes the band 0.64 eV wide at half its height in the cold, and 0.68 eV at 300 K. The two states' parabolas cross 1.0 eV up, which is the classical barrier to capture without light. Any error in HSE06's gap passes into these energies. Stiff modes rule the phonons' mean energy, so the Huang–Rhys factor is a lower bound. This isn't the light of a transition within Ta's own d or f shells, which wasn't calculated. In our one test, HSE06 put the emission of C in GaN 0.6 eV too low.", "Where Ta has a partly filled d or f shell, its levels are less sure, since its starting structures and spins come from semilocal functionals, and a hybrid too can misplace such a shell. At a charge of +5 the correction for the cell's size is 3.3 eV. It takes the charge as a point, and hasn't been tested here at so high a charge, so what rests on that state is less sure than usual.", "In r²SCAN another spin lay about as low at a charge of +3. The hybrid may not have been run with that spin, so such a charge may be more stable than it seems here.", "HSE06 often makes so wide a gap too narrow, by a few tenths of an eV or, in the widest, by over 2 eV, so levels may lie further from one edge or both than is given, and one just inside the true gap may be missed.", "The functionals r²SCAN and HSE06 agree that this defect can turn positive (a donor level), and that it is stable at a charge of +5, +4, +3, +2, +1 and 0. A level counts here however deep it is, and needn't dope the crystal. Further charges may be stable in each. Of the levels that can be compared, (+3/+2) differs most: r²SCAN and HSE06 put it 63% and 64% of the way up their gaps, and differ by 1% of the gap. Levels that aren't settled in r²SCAN or HSE06 are left out of this comparison, and the functionals may differ more on those. These results aren't independent: the hybrid starts from r²SCAN's structures and spins and tries no other charge, and r²SCAN takes HSE06's band edges. The defect wasn't calculated in DD-RSH-CAM.", "Across a series of dopants between the atoms in this crystal, r²SCAN, HSE06 and DD-RSH-CAM mostly agree on the trend of the levels that all three give as values. Among 5 dopants, 18 pairs of those levels have the same charges and lie at least 5% of the gap apart in some functional, and all three put 17 of these pairs in the same order. That leaves out any level that one of them doesn't settle, on which they may agree less. On whether a dopant can turn positive, negative, both or neither anywhere in the gap, they agree for 6 of the 6 whose stable charges all three give."]}, "run_times": {"this_property": ["Our DFT code, r²SCAN single point (12 atoms, 72 k-points): 8 s on 4 vCPUs (AMD EPYC).", "Our DFT code, HSE06 single point with band energies (12 atoms, 40 k-points, bands at 5 k-points): 29 s on 16 vCPUs (AMD EPYC).", "Our DFT code, r²SCAN single point with band energies (12 atoms, 126 k-points, bands at 4 k-points): 7 s on 4 vCPUs (AMD EPYC).", "Our DFT code, r²SCAN DFPT Γ-point phonons, permittivity and Born charges with their ground state (12 atoms, 72 k-points, further k-points of its own for the field's response): 28 s on 16 vCPUs (Intel Xeon).", "pydefect, finite-size charge corrections, 50 runs: 2 to 3 s each on 4 vCPUs, summing to 1.7 min.", "Its runs, timed or not, include those on the perfect crystal, and the semilocal search for the defect's structures."]}}